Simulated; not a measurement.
{"material": "amorphous Fe₅₀Cr₃₅B₁₅", "nominal_atomic_percent": {"B": 15.0, "Cr": 35.0, "Fe": 50.0}, "how_its_cells_were_made": "The learned potential PET-OMat-S 1.0 cooled 4 melts of about 100 atoms (starting temperature 2500 to 2700 K) at 68 to 74 K/ps, with its pressure corrected to DFT's, to 45% of their starting temperature, and then to 300 K in a few ps. VASP, in r²SCAN at one k-point, with collinear spin from a ferromagnetic start, then relaxed each glass's atoms and volume at 0 K. So fast a quench leaves more disorder than a real glass has, and the composition may really crystallise or unmix.", "cell": "Number 3 of 4. One cell's values scatter about the glass's.", "atoms_in_the_cell": {"B": 14, "Cr": 34, "Fe": 48}, "structure": {"method": "A learned potential's quench, relaxed in r²SCAN by VASP.", "cubic_cell_side_angstrom": 10.305, "positions_angstrom": {"B": [[4.31, 9.37, 3.25], [7.1, 0.26, 6.7], [5.8, 5.13, 9.74], [2.78, 8.29, 8.82], [7.7, 5.82, 7.25], [2.65, 1.74, 6.56], [4.39, 2.39, 0.54], [3.94, 8.6, 10.19], [6.9, 7.61, 2.04], [1.72, 2.23, 8.02], [0.1, 7.61, 0.15], [5.61, 8.54, 9.82], [7.46, 10.18, 0.5], [3.48, 6.64, 5.0]], "Cr": [[2.24, 6.79, 0.11], [5.21, 7.34, 3.5], [0.12, 0.4, 3.87], [4.67, 0.65, 9.48], [6.71, 8.43, 6.28], [8.2, 9.55, 2.38], [8.6, 10.15, 5.16], [3.76, 4.43, 10.3], [9.53, 4.93, 1.99], [4.68, 8.7, 8.0], [3.56, 2.92, 2.43], [2.0, 9.65, 0.12], [0.88, 6.05, 7.79], [8.94, 9.49, 7.55], [2.46, 0.09, 8.04], [0.68, 9.02, 6.13], [7.95, 4.27, 8.83], [5.15, 6.76, 0.69], [2.26, 10.25, 3.03], [4.84, 4.93, 4.46], [7.18, 3.73, 6.2], [6.17, 2.03, 7.76], [5.65, 4.6, 7.63], [3.77, 0.44, 1.45], [4.9, 0.39, 6.69], [6.96, 9.89, 8.68], [6.15, 1.39, 1.61], [6.42, 6.85, 8.61], [1.83, 2.19, 4.46], [0.17, 0.97, 9.1], [1.14, 6.26, 5.18], [6.91, 5.59, 2.81], [2.59, 7.7, 6.73], [9.25, 1.01, 1.41]], "Fe": [[1.41, 3.61, 6.36], [4.35, 1.09, 4.08], [5.97, 3.03, 3.62], [7.99, 1.66, 9.68], [3.74, 2.78, 8.1], [9.3, 6.0, 4.07], [10.11, 3.1, 0.24], [5.67, 9.21, 1.55], [8.16, 3.9, 3.95], [1.23, 1.47, 1.62], [8.05, 1.61, 3.4], [9.37, 9.39, 10.12], [5.96, 3.08, 9.81], [0.47, 8.97, 1.87], [3.24, 8.17, 1.87], [7.83, 3.34, 1.37], [10.08, 8.2, 4.01], [1.67, 4.24, 1.37], [9.4, 4.84, 6.25], [8.5, 1.69, 7.29], [2.44, 2.1, 10.08], [2.41, 8.06, 4.02], [3.52, 5.67, 2.35], [5.54, 4.21, 1.57], [9.55, 2.54, 5.29], [1.12, 6.54, 2.41], [10.09, 3.32, 8.13], [3.85, 6.21, 8.62], [2.29, 4.57, 4.08], [9.03, 7.26, 1.72], [4.33, 8.79, 5.35], [6.71, 1.66, 5.3], [0.54, 1.09, 6.59], [7.44, 8.11, 0.16], [4.29, 2.93, 5.77], [7.74, 7.82, 4.03], [0.72, 8.42, 8.6], [10.21, 5.54, 10.14], [5.05, 6.7, 6.37], [7.09, 5.92, 5.26], [10.2, 2.93, 2.93], [3.2, 5.13, 6.54], [6.2, 9.84, 4.11], [8.92, 7.07, 8.78], [1.81, 4.23, 9.0], [7.55, 5.72, 0.47], [2.56, 10.29, 5.4], [9.12, 7.26, 6.33]]}}, "density": {"method": "The volume that VASP's r²SCAN gave after the learned potential's quench.", "known_error": "Against 31 measured amorphous metals it was 3% high on average, and its root-mean-square error in a change was 9%.", "g_per_cm3": 6.98}}